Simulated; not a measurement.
{"formula": "K3Bi2ScTe6", "space_group": "C2/m", "property": "electric field gradients and quadrupole couplings", "method": {"name": "r²SCAN+rVV10", "program": "dft", "known_error": "In our tests on 74 crystals, 83 quadrupole couplings of various elements lay typically 10% from the measured ones, and within 25% four times in five, though small ones can be far off."}, "notes": ["The gradients are for atoms at rest. Vzz is the tensor's principal value of largest size. A coupling is the size of eQVzz/h, for the isotope's tabulated quadrupole moment Q (Stone, IAEA, INDC(NDS)-0833, 2021, and for Bi arXiv:2503.19488). A site's number counts its element's sites in the structure's order. The gradients are calculated with harder PAW data than usual, which can change the gradients at elements other than Bi by about a tenth.", "Spin–orbit coupling is left out, which can move the gradients at and beside Bi and Te. In our tests it moved some heavy elements' by next to nothing, and Bi's in Bi₂Se₃ by over half.", "The remaining notes are on the crystal's structure and ground state.", "Without spin–orbit coupling, the gap in r²SCAN+rVV10 of a compound of Pb, Bi or Po can be far wider than the real one, as it is in PbTe and Bi₂Te₃.", "With spin–orbit coupling a gap in r²SCAN+rVV10 is usually too narrow, so it needn't be nearer the real one than the gap without."], "values": {"sites": {"K1": {"Vzz_1e21_V_per_m2": -0.96, "asymmetry": 0.06, "isotope": "39K", "quadrupole_coupling_size_MHz": 1.4, "highest_NQR_line_MHz": 0.703}, "K2": {"Vzz_1e21_V_per_m2": -0.93, "asymmetry": 0.0, "isotope": "39K", "quadrupole_coupling_size_MHz": 1.35, "highest_NQR_line_MHz": 0.674}, "Bi": {"Vzz_1e21_V_per_m2": -1.79, "asymmetry": 0.12, "Vzz_axis": "at 57° to its shortest bond (to Te)", "isotope": "209Bi", "quadrupole_coupling_size_MHz": 18.2, "highest_NQR_line_MHz": 3.04}, "Sc": {"Vzz_1e21_V_per_m2": 0.34, "asymmetry": 0.5, "isotope": "45Sc", "quadrupole_coupling_size_MHz": 1.81, "highest_NQR_line_MHz": 0.377}, "Te1": {"Vzz_1e21_V_per_m2": -17.7, "asymmetry": 0.04}, "Te2": {"Vzz_1e21_V_per_m2": -17.2, "asymmetry": 0.05}}}, "structure": {"cell": {"a": 7.733, "b": 13.391, "c": 8.5, "beta": 107.66}, "sites": [["K", "2a", 0, 0, 0], ["K", "4g", 0, 0.3263, 0], ["Bi", "4h", 0, 0.1656, 0.5], ["Sc", "2d", 0, 0.5, 0.5], ["Te", "4i", 0.2536, 0, 0.7108], ["Te", "8j", 0.2276, 0.3414, 0.7079]], "relaxed_in": "r²SCAN+rVV10", "starting_structure": "a calculated one from the Alexandria database"}, "ground_state": {"method": "r²SCAN+rVV10", "program": "dft", "energy_above_hull_meV_per_atom": 3, "magnetic_order": "none"}, "notes_on_the_results": {"notes": ["By Löwdin's projections, Bi's p orbital along the axis of Vzz holds 0.84 electrons, and the two across it 0.82 each on average. These counts move charge from anions to cations, so they compare only between sites with like neighbours, and to about 0.03 electron. In our tests an imbalance of under 0.2 electron followed the gradient poorly."]}, "run_times": {"this_property": ["r²SCAN+rVV10 single point with electric field gradients (12 atoms, 100 k-points, 800 eV cutoff): 54 s on 16 vCPUs (Intel Xeon).", "r²SCAN+rVV10 single point (12 atoms, 100 k-points): 21 s on 16 vCPUs (Intel Xeon).", "Together these used 20 vCPU-minutes."]}}